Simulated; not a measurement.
{"formula": "CdIn4Br6", "space_group": "P4/mnc", "property": "relaxed structure and formation energy", "method": {"name": "r²SCAN+rVV10", "program": "dft"}, "notes": ["A learned potential took the relaxation's first steps, and DFT finished it. No distortion of lower symmetry was looked for, except any that an order of spins or orbitals brings, so the crystal may be unstable against one.", "The hull is built from a list of measured and predicted phases of these elements, in the same method. Most of those were relaxed by a learned potential and then loosely by DFT, which in a few left the potential's cell as it was.", "A label such as Br1 counts that element's sites, in the structure's order.", "The formation energy is relative to hcp Cd, fcc In and solid Br₂.", "Our list of phases has no other structure of this formula, so none was compared.", "The gap of a halide in r²SCAN+rVV10 is typically 25 to 35% too narrow, by our tests."], "structure": {"cell": {"a": 8.443, "c": 9.342}, "sites": [["Cd", "2a", 0, 0, 0], ["In", "8g", 0.1428, 0.6428, 0.25], ["Br", "4e", 0, 0, 0.2896], ["Br", "8h", 0.1545, 0.297, 0]], "relaxed_in": "r²SCAN+rVV10", "before_relaxation": {"source": "a guess, made by putting other elements into another crystal's structure, and relaxing or resizing it with learned potentials", "space_group": "P4/mnc", "cell": {"a": 8.591, "c": 9.428}, "sites": [["Cd", "2a", 0, 0, 0], ["In", "8g", 0.1476, 0.6476, 0.25], ["Br", "4e", 0, 0, 0.2878], ["Br", "8h", 0.1497, 0.2938, 0]]}}, "values": {"formation_energy_eV_per_atom": -0.822, "energy_above_hull_meV_per_atom": 4, "cohesive_energy_eV_per_atom": 2.71, "band_gap_eV": 1.92, "gap_is_direct": false, "least_direct_gap_eV": 1.94, "density_g_per_cm3": 5.24, "volume_Å3_per_atom": 30.27, "magnetic_order": "none", "dimensions_of_bonding": 3, "is_polar": false, "nearest_neighbours_Å": {"Cd–Br": 2.71, "In–Br": 3.17}, "neighbours": {"Cd": "6 Br (2 at 2.71 and 4 at 2.83 Å) [CdBr₆ octahedron]", "In": "8 Br at 3.17 to 3.74 Å and 1 In at 3.41 Å", "Br1": "1 Cd at 2.71 Å and 4 In at 3.27 Å", "Br2": "1 Cd at 2.83 Å and 6 In (2 at 3.17, 2 at 3.47 and 2 at 3.74 Å)"}, "lowest_mixture_of_other_formulas": [{"formula": "InBr", "space_group": "Cmcm", "share_of_atoms": 0.545, "formation_energy_eV_per_atom": -0.741, "structure_is_from": "the Materials Project"}, {"formula": "CdInBr3", "space_group": "Pnma", "share_of_atoms": 0.455, "formation_energy_eV_per_atom": -0.927, "structure_is_from": "the Materials Project"}], "energy_above_that_mixture_meV_per_atom": 4}, "notes_on_the_results": {"notes": ["Through its 6 Br, Cd shares faces with 8 In, and corners with 8 In. Through its 8 Br, In shares faces with 2 Cd and 7 In, edges with 2 In, and corners with 2 Cd and 10 In.", "The relaxed crystal is itself among the listed phases, one built by analogy with a form of CdIn₄I₆.", "No moments survive from a start with parallel spins.", "The band gap is indirect, from Z to Γ. The least direct gap lies at Γ."], "on_the_method": {"known_error": "On compounds with a large volume per atom in our tests, it missed measured formation enthalpies by 0.06 eV per atom and volumes by 1.7% on average. Its competing phases and elements may have used any of our builds. Put on one zero, their energies agreed within 0.13 meV per atom in nine of ten, but about one magnetic run in fifty ended in another state."}}, "run_times": {"relaxation_and_ground_state": ["The learned potential PET-MAD, first guess at the structure, which DFT may not use (22 atoms): 15 s on 4 vCPUs (AMD EPYC).", "r²SCAN+rVV10 single point (22 atoms, 3×3×3 k-mesh, spin-polarised): 19 s on 16 vCPUs (Intel Xeon).", "r²SCAN+rVV10 relaxation, 2 runs (22 atoms): 16 s (64 k-points, 2 steps) and 19 s (3×3×3 k-mesh, 7 steps) on 16 vCPUs (Intel Xeon).", "r²SCAN+rVV10 single point with band energies, 2 runs (22 atoms, 3×3×3 k-mesh): 7 s (bands at 20 k-points) and 12 s (bands at 52 k-points) on 16 vCPUs.", "Together these used 20 vCPU-minutes."]}}